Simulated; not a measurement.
{"formula": "NiAu2GeO4", "space_group": "P2/m", "property": "Bader charges", "method": {"name": "r²SCAN+U (U = 2.4 eV on Ni), with Bader's analysis of the density", "program": "our DFT code", "known_error": "In our tests on over 100 crystals, our DFT code's and VASP's mean charges of an element differed by 0.01 e in the median, and by about 0.3 e at most, in perchlorates, where our DFT code's match a calculation with all the electrons."}, "notes": ["A Bader charge is not an oxidation state: in a salt it's usually smaller, and in an alloy it also counts how the atoms share the space.", "Our own script averages the atoms' charges, and gives any maximum of the density on a bond between two like atoms of a non-metal or metalloid to those atoms.", "The values leave out spin–orbit coupling.", "The remaining notes are on the crystal's structure and ground state.", "The ground state's two gaps alone don't show whether spin–orbit coupling has inverted the bands.", "In our tests on oxides of divalent Mn or Ni, the gap in r²SCAN with a U was mostly too narrow, by up to 1.8 eV.", "r²SCAN+U can choose the wrong magnetic order, or give one to a crystal that really has none."], "structure": {"cell": {"a": 5.226, "b": 2.977, "c": 6.428, "beta": 107.55}, "sites": [["Ni", "1a", 0, 0, 0], ["Au", "1f", 0, 0.5, 0.5], ["Au", "1g", 0.5, 0, 0.5], ["Ge", "1e", 0.5, 0.5, 0], ["O", "2m", 0.4096, 0, 0.161], ["O", "2n", 0.1369, 0.5, 0.8411]], "relaxed_in": "r²SCAN+U (U = 2.4 eV on Ni)", "starting_structure": "a calculated one, made by putting other elements into a structure from the Materials Project or the Crystallography Open Database and relaxing it with the learned potential PET-OMat"}, "values": {"mean_charges_e": {"Ni": 1.33, "Au": 0.45, "Ge": 2.48, "O": -1.18}, "mean_basin_volumes_Å3": {"Ni": 8.8, "Au": 18.8, "Ge": 6.4, "O": 10.6}}, "ground_state": {"method": "r²SCAN+U", "program": "our DFT code", "energy_above_hull_meV_per_atom": 22, "magnetic_order": "antiferromagnetic"}, "run_times": {"this_property": ["Our DFT code, r²SCAN+U single point with Bader charges (16 atoms, 462 k-points, spin-polarised): 44 s on 16 vCPUs (AMD EPYC)."]}}